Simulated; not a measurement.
{"formula": "LiV3I8", "space_group": "R-3m", "property": "band gap", "method": {"name": "HSE06, without phonons or spin–orbit coupling", "program": "The DFT code, with its own PAW data", "known_error": "In our tests on 44 magnetic insulators of 3d metals, HSE06 missed the measured gap, mostly an edge of absorption, by 0.7 eV on average, and was usually too wide."}, "notes": ["Spin–orbit coupling, which is left out, may narrow this gap.", "In our tests on 207 iodides, it took 0.2 eV off the gap in the median, and up to 0.5.", "HSE06 can hold up moments and open a false gap in a compound that is really a metal, as many with one d electron or a mixed valence are.", "HSE06 with spin–orbit coupling isn't set up here for magnets.", "The remaining notes are on the crystal's structure and ground state.", "r²SCAN+U+rVV10 can choose the wrong magnetic order, or give one to a crystal that really has none."], "caution": "The crystal's structure or ground state is in some doubt; see the notes after the results.", "values": {"band_gap_eV": 0.79, "gap_type": null, "least_direct_gap_eV": null, "band_gap_with_spin_orbit_eV": null, "sizes_of_the_largest_moments_within_atomic_spheres_μB": {"V": 2.79}}, "structure": {"cell": {"a": 8.156, "c": 20.089}, "sites": [["Li", "3a", 0, 0, 0], ["V", "9e", 0.5, 0, 0], ["I", "6c", 0, 0, 0.2526], ["I", "18h", 0.162, 0.838, 0.5869]], "relaxed_in": "r²SCAN+U+rVV10 (U = 1 eV on V)", "starting_structure": "a guess, made by putting other elements into another crystal's structure, and relaxing or resizing it with learned potentials"}, "ground_state": {"method": "r²SCAN+U+rVV10", "program": "dft", "energy_above_hull_meV_per_atom": 4, "band_gap_eV": 0.0, "band_gap_with_spin_orbit_eV": 0.0, "magnetic_order": "ferromagnetic"}, "notes_on_the_results": {"notes": ["By itself the majority spin has a gap of 0.79 eV, and the minority spin one of 2.76.", "The band edges were sought over the whole zone, but the least direct gap wasn't.", "HSE06's state is the lowest that the DFT code found in a search among other orbitals, spin states and valences, in the ground state's cell and magnetic order.", "It lies 16 meV per atom below the state that HSE06 reaches without a search, which has no gap.", "Atoms of V whose moments are alike in size in r²SCAN+U+rVV10, at about 2.52 μB, have from 2.20 to 2.79 μB in it.", "Its electrons have less symmetry than the structure, which wasn't relaxed in that state.", "A distortion would probably widen the gap.", "The search can miss a lower state, and doesn't try orders of the charges or orbitals that need a larger cell.", "The gap is from a k-mesh of 50 points, and changes by under 1% on one of 182.", "The structure was relaxed as a metal's, since r²SCAN+U+rVV10 leaves it no gap.", "The remaining notes are on the crystal's structure and ground state.", "The ground state's Fermi level lies about 0.2 eV below a gap of about 1.9 eV, with 1 hole between them for every 12 atoms.", "The crystal comes out as a metal with its U, which suits insulators: a U favours moments, and an order of charges or orbitals that would open a gap can be missed."]}, "run_times": {"this_property": ["HSE06 single point (12 atoms, 50 k-points, spin-polarised): 57 s on 16 vCPUs (Intel Xeon).", "HSE06 search for a lower state of the electrons (12 atoms, 50 k-points, spin-polarised): 23 min on 16 vCPUs (Intel Xeon).", "HSE06 single point with a search for the band edges (12 atoms, 50 k-points, spin-polarised): 87 s on 16 vCPUs (Intel Xeon).", "HSE06 single point with a search for the band edges, on a denser k-mesh (12 atoms, 182 k-points, spin-polarised): 4.4 min on 16 vCPUs (Intel Xeon).", "Together these used 7.9 vCPU-hours."]}}